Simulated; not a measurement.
{"formula": "ThTl2Po3", "space_group": "C2/m", "property": "electric field gradients and quadrupole couplings", "method": {"name": "r²SCAN+rVV10", "program": "dft", "known_error": "In our tests on 74 crystals, 83 quadrupole couplings of various elements lay typically 10% from the measured ones, and within 25% four times in five, though small ones can be far off."}, "notes": ["The gradients are for atoms at rest. Vzz is the tensor's principal value of largest size. A coupling is the size of eQVzz/h, for the isotope's tabulated quadrupole moment Q (Stone, IAEA, INDC(NDS)-0833, 2021). A site's number counts its element's sites in the structure's order.", "Spin–orbit coupling is left out, which can move the gradients at and beside Th, Tl and Po. In our tests it moved some heavy elements' by next to nothing, and Bi's in Bi₂Se₃ by over half.", "The remaining notes are on the crystal's structure and ground state.", "Nearly all the compounds of Po from which the hull is built are copies of like elements' compounds, so a missing competing phase is likelier than usual.", "Without spin–orbit coupling, the gap in r²SCAN+rVV10 of a compound of Pb, Bi or Po can be far wider than the real one, as it is in PbTe and Bi₂Te₃.", "With spin–orbit coupling a gap in r²SCAN+rVV10 is usually too narrow, so it needn't be nearer the real one than the gap without."], "structure": {"cell": {"a": 8.197, "b": 14.039, "c": 8.509, "beta": 108.15}, "sites": [["Th", "4g", 0, 0.3315, 0], ["Tl", "2a", 0, 0, 0], ["Tl", "2d", 0, 0.5, 0.5], ["Tl", "4h", 0, 0.1574, 0.5], ["Po", "4i", 0.281, 0, 0.7781], ["Po", "8j", 0.2432, 0.3221, 0.7659]], "relaxed_in": "r²SCAN+rVV10", "starting_structure": "a guess, made by putting other elements into another crystal's structure, with its cell estimated from like compounds, by learned potentials and a fit to DFT's volumes"}, "values": {"sites": {"Th": {"Vzz_1e21_V_per_m2": -2.46, "asymmetry": 0.18, "Vzz_axis": "at 48° to its shortest bond (to Po)", "isotope": "229Th", "quadrupole_coupling_size_MHz": 185, "highest_NQR_line_MHz": 55.1}, "Tl1": {"Vzz_1e21_V_per_m2": -3.36, "asymmetry": 0.01}, "Tl2": {"Vzz_1e21_V_per_m2": -13.6, "asymmetry": 0.0}, "Tl3": {"Vzz_1e21_V_per_m2": 7.49, "asymmetry": 0.18}, "Po1": {"Vzz_1e21_V_per_m2": 18.9, "asymmetry": 0.68}, "Po2": {"Vzz_1e21_V_per_m2": 16.9, "asymmetry": 0.8}}}, "ground_state": {"method": "r²SCAN+rVV10", "program": "dft", "energy_above_hull_meV_per_atom": 0, "magnetic_order": "none"}, "notes_on_the_results": {"notes": ["We haven't compared a gradient at Th, Tl1, Tl2, Tl3, Po1 and Po2 with measurement, so the known error doesn't cover it."]}, "run_times": {"this_property": ["r²SCAN+rVV10 single point with electric field gradients (12 atoms, 100 k-points): 23 s on 16 vCPUs (Intel Xeon)."]}}